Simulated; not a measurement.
{"material": "amorphous Ge₃₀S₅₀Te₂₀", "nominal_atomic_percent": {"Ge": 30.0, "S": 50.0, "Te": 20.0}, "how_its_cells_were_made": "A learned potential (a NEP) cooled 6 melts of about 100 atoms (starting temperature 1200 K) at 0.7 K/ps, under 0.3 GPa, and another, PET-MAD, annealed them. VASP, in r²SCAN+rVV10 without spin, then relaxed each glass's atoms and volume at 0 K. The melts were cooled under a load, which was chosen to bring six trial glasses near their measured densities. So fast a quench leaves more disorder than a real glass has, and the composition may really crystallise or unmix.", "cell": "Number 6 of 6. One cell's values scatter about the glass's.", "atoms_in_the_cell": {"Ge": 30, "S": 50, "Te": 20}, "structure": {"method": "A learned potential's quench, last relaxed in r²SCAN+rVV10 by our DFT code.", "cubic_cell_side_angstrom": 14.318, "positions_angstrom": {"Ge": [[0.6, 3.85, 1.95], [11.5, 8.67, 11.32], [4.57, 3.69, 13.01], [7.91, 13.43, 1.43], [5.29, 11.62, 2.39], [2.63, 10.36, 0.57], [6.9, 5.58, 7.4], [8.05, 11.98, 4.5], [12.57, 7.82, 8.79], [9.71, 4.82, 9.49], [5.21, 8.17, 1.4], [5.47, 5.73, 4.21], [0.12, 7.78, 7.21], [1.27, 10.78, 5.44], [2.67, 3.89, 4.01], [3.22, 5.89, 6.7], [1.63, 0.76, 9.89], [5.2, 7.04, 12.43], [2.89, 9.75, 11.33], [13.62, 13.48, 13.58], [9.3, 7.24, 9.24], [0.38, 0.18, 6.37], [14.1, 10.15, 12.93], [3.86, 9.84, 7.79], [7.33, 13.86, 10.21], [7.86, 4.86, 13.04], [1.51, 1.86, 13.4], [11.08, 0.01, 0.41], [13.62, 8.44, 3.99], [4.91, 1.12, 10.71]], "S": [[14.07, 12.11, 11.86], [9.3, 8.52, 11.08], [3.21, 14.03, 11.05], [2.48, 2.18, 8.39], [11.09, 1.28, 2.23], [2.04, 5.44, 2.52], [5.98, 9.55, 2.91], [4.39, 8.19, 10.72], [3.23, 11.41, 6.11], [3.03, 8.22, 1.0], [4.42, 3.3, 10.84], [0.67, 2.18, 11.37], [10.69, 7.69, 7.57], [12.38, 12.59, 0.89], [2.66, 10.96, 9.55], [3.09, 11.8, 2.21], [4.84, 4.89, 7.89], [7.55, 0.91, 2.76], [1.54, 2.17, 3.13], [6.5, 3.47, 14.11], [1.39, 9.18, 3.89], [12.37, 6.66, 10.73], [3.51, 11.12, 13.01], [6.07, 12.56, 0.53], [0.27, 3.6, 14.1], [6.54, 0.53, 12.1], [5.96, 0.68, 8.8], [7.45, 5.73, 5.22], [12.01, 9.38, 13.33], [12.23, 0.8, 12.97], [0.05, 9.99, 7.15], [3.65, 5.7, 13.33], [4.85, 3.57, 4.2], [0.39, 10.41, 0.75], [12.46, 9.88, 9.74], [4.04, 7.19, 5.09], [3.58, 2.09, 14.17], [6.79, 5.88, 11.37], [13.59, 6.73, 5.45], [1.18, 14.26, 0.16], [9.08, 13.89, 13.91], [9.01, 11.8, 2.47], [7.26, 7.55, 8.39], [1.8, 4.34, 6.0], [5.83, 6.13, 2.06], [1.03, 8.61, 11.94], [6.36, 8.35, 13.82], [1.96, 6.96, 8.2], [5.92, 12.77, 4.18], [8.08, 3.87, 8.24]], "Te": [[6.14, 11.44, 7.62], [14.26, 12.78, 4.47], [11.34, 4.46, 14.14], [9.07, 2.53, 1.81], [11.07, 2.37, 6.7], [9.33, 6.33, 0.29], [13.94, 13.8, 8.76], [9.64, 3.44, 11.74], [8.16, 9.72, 5.78], [10.23, 12.51, 7.85], [11.8, 10.26, 4.17], [9.85, 0.04, 9.81], [9.22, 13.97, 5.71], [2.93, 0.58, 6.65], [9.75, 8.47, 3.74], [12.47, 4.81, 2.59], [12.05, 3.97, 8.75], [13.21, 7.3, 1.69], [6.78, 11.34, 10.26], [13.37, 2.23, 5.31]]}}, "density": {"method": "The volume that VASP's r²SCAN+rVV10 gave after the learned potential's quench.", "known_error": "It was about 4% under the measured density in 32 chalcogenide glasses and films.", "g_per_cm3": 3.58}, "thermal_conductivity": {"method": "Calculated by the harmonic theory of Allen and Feldman, in r²SCAN+rVV10 without spin, by our plane-wave PAW DFT code. That relaxed the cell's atoms again at its volume, to 0.003 eV/Å, and found its force constants by perturbation theory, at 300 eV and Γ. They were interpolated to 4×4×4 wavevectors, with the long-ranged forces of the Born charges. A mode's diffusivity sums its couplings to the others by the heat flux, and we gave that sum's delta function a Gaussian's standard deviation of 0.52 meV, which is four spacings of the lower half of the modes. The modes have Bose–Einstein statistics, and the structure is frozen at every temperature. Anharmonicity, the long free paths of sound waves, any electrons' heat and a film's interfaces are left out.", "known_error": "It usually reads low, and it failed its check on changes. For about 35 chalcogenide glasses and films at room temperature, it gave a median of about 0.75 of the measured value, and 0.6 to 1.15 for eight in ten. Most bulk selenides read about 0.7, as did Ge₂Sb₂Te₅, the best-measured film, while one laboratory's films and two Te-rich glasses mostly read high. It followed the changes among bulk Ge–Ga–Se glasses, but among like tellurides it did worse than assuming none. Other temperatures are unchecked, and many such glasses soften or crystallise below 600 K.", "at_300_k_w_per_m_k": 0.176, "along_x_y_and_z_at_300_k_w_per_m_k": [0.206, 0.158, 0.165], "by_temperature_w_per_m_k": {"100 K": 0.144, "150 K": 0.16, "200 K": 0.168, "250 K": 0.173, "300 K": 0.176, "400 K": 0.18, "500 K": 0.182, "600 K": 0.183}}, "dielectric_response": {"method": "Perturbation theory in r²SCAN+rVV10 by our DFT code, on one shifted k-point, with the ions' part from the harmonic modes at Γ. One soft mode can dominate that part in a cell.", "known_error": "These weren't checked against measurements, and defect levels in a quenched cell's gap can inflate them. In 99 chalcogenide cells the electronic constant was a median 6% above that of a method in VASP, and the static one 9%.", "electronic_dielectric_constant": 6.31, "static_dielectric_constant": 9.4, "mean_born_charges_e": {"Ge": 2.59, "S": -1.48, "Te": -0.18}}, "run_times": ["r²SCAN+rVV10 relaxation, perturbation theory with a field and Allen–Feldman sums in our DFT code (100 atoms): 683 s on 16 vCPUs (AMD EPYC)."]}